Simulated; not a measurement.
{"formula": "SrS", "space_group": "Fm-3m", "property": "the optical frequencies, with the atoms that move in each", "method": {"name": "lattice dynamics at Γ, starting from the crystal as relaxed in PBE0", "program": "our DFT code", "run_in": "PBE0", "as_run": ["Our DFT code calculated the vibrations at Γ by perturbation theory in PBE0, for the relaxed crystal."], "in_general": "The harmonic frequencies at the zone centre of the primitive cell are calculated in the ground state's own method and magnetic order, for a metal or an insulator. They leave out the longitudinal shift, anharmonicity and the rest of the zone, so they can't show that a crystal is stable. Against 15 or more crystals' measurements, r²SCAN's and HSE06's highest frequency was typically 2 or 3% off, more if soft. Our DFT code gives the force constants, or VASP the forces on displaced atoms, from which our own scripts take them. The scripts impose the crystal's symmetry and the acoustic sum rule, and find the modes."}, "notes": ["Our DFT code calculated the vibrations at Γ by perturbation theory in PBE0, for the relaxed crystal."], "structure": {"cell": {"a": 6.034}, "sites": [["Sr", "4a", 0, 0, 0], ["S", "4b", 0.5, 0.5, 0.5]], "relaxed_in": "PBE0", "starting_structure": "a measured one from the Crystallography Open Database"}, "values": {"lowest_optical_vibration_at_Γ_in_cm⁻¹": 181, "highest_vibration_at_Γ_without_the_longitudinal_shift_in_cm⁻¹": 181}, "notes_on_the_results": {"notes": ["Optical vibrations at Γ in cm⁻¹: 181 (×3). Its kinetic energy is 73% S and 27% Sr. In a polar crystal these are the transverse frequencies.", "Each element's frequency in cm⁻¹, if one of its atoms moved in every primitive cell, all in step, with the other atoms held, as a root mean square over sites and directions: Sr 94 and S 155. The root mean square of all the frequencies at Γ, with the three acoustic ones as zero, is 128 cm⁻¹."]}, "run_times": {"this_calculation": ["Our DFT code, PBE0 DFPT Γ-point phonons with their ground state (2 atoms, 6×6×6 k-mesh): 14 s on 16 vCPUs (Intel Xeon)."]}}